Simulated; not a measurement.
{"formula": "Ni2InSe2S", "space_group": "Cc", "property": "Bader charges", "method": {"name": "r²SCAN, with Bader's analysis of the density", "program": "our DFT code", "known_error": "In our tests on over 100 crystals, our DFT code's and VASP's mean charges of an element differed by 0.01 e in the median, and by about 0.3 e at most, in perchlorates, where our DFT code's match a calculation with all the electrons."}, "notes": ["A Bader charge is not an oxidation state: in a salt it's usually smaller, and in an alloy it also counts how the atoms share the space.", "Our own script averages the atoms' charges, and gives any maximum of the density on a bond between two like atoms of a non-metal or metalloid to those atoms.", "Electrons between the atoms, as in an electride, count as an atom's unless the density has a maximum there.", "The remaining notes are on the crystal's structure and ground state.", "r²SCAN can give a metal moments that are too large, or that the real one lacks, and can choose the wrong order."], "caution": "The crystal's structure or ground state is in some doubt; see the notes after the results.", "values": {"mean_charges_e": {"Ni": 0.58, "In": 1.12, "Se": -0.69, "S": -0.89}, "mean_basin_volumes_Å3": {"Ni": 14.1, "In": 20.0, "Se": 27.8, "S": 23.7}}, "structure": {"cell": {"a": 6.732, "b": 11.599, "c": 6.806, "beta": 106.45}, "sites": [["Ni", "4a", 0, 0.1016, 0], ["Ni", "4a", 0.0559, 0.2457, 0.49], ["In", "4a", 0.0318, 0.4092, 0.0096], ["Se", "4a", 0.3759, 0.1017, 0.1089], ["Se", "4a", 0.432, 0.421, 0.1385], ["S", "4a", 0.3874, 0.2575, 0.6588]], "relaxed_in": "r²SCAN", "starting_structure": "a calculated one from the Open Quantum Materials Database"}, "ground_state": {"method": "r²SCAN", "program": "our DFT code", "energy_above_hull_meV_per_atom": 81, "magnetic_order": "antiferromagnetic"}, "notes_on_the_results": {"notes": ["The remaining notes are on the crystal's structure and ground state.", "In its magnetic order, a distortion strains the crystal by up to 0.2% and shifts atoms by up to 0.03 Å, which is averaged out in the structure that is given.", "The ground state's bands, in r²SCAN, touch or overlap only slightly, and that functional can close a real gap."]}, "run_times": {"this_property": ["Our DFT code, r²SCAN single point with Bader charges (24 atoms, 192 k-points, spin-polarised): 19 min on 16 vCPUs (AMD EPYC)."]}}